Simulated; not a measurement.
{"material": "amorphous Hf₆₀Al₁₅Zr₁₃Y₁₂ oxide", "family": "amorphous high-κ oxides", "design": {"base": "Hf", "second": "Zr", "second_percent": 13, "third": "Y", "third_percent": 12, "fourth": "Al", "fourth_percent": 15, "nitrogen": 0}, "nominal_atomic_percent": {"Al": 5.24, "Hf": 20.94, "O": 65.1, "Y": 4.19, "Zr": 4.54}, "method": "One cell of this glass, which learned potentials quenched from the melt and DFT then relaxed. One cell's values scatter about the glass's. Springs kept the hot anions from pairing. So fast a quench leaves more disorder than a real glass has, and the composition may really crystallise or unmix. VASP then calculated the cells in r²SCAN+rVV10 at one k-point, without spin. A cell counts as relaxed if no force is over 0.15 eV/Å. A learned potential proposes how the ions follow a strain or a field, and directions in which it slides are pinned. That can leave one cell's modulus a fifth too high. The moduli are Voigt's averages, an upper bound. Neighbours are counted within 1.32 times the cation's usual distance to its three nearest anions, and their means are over the cations. The mean bond length averages each kind of bond's median. The formation energy is from the elements' crystals and molecules, whose runs had their own cutoff and k-meshes, with no correction. The electrons' responses are plain r²SCAN's. The spectrum is of independent electrons on a finer mesh, with the empty bands raised by HSE06's shift. Tauc's line is fitted where α is 30,000 to 200,000 per cm, and no gap is given where it ends well below the cells' lowest transitions. The index is at 633 nm, from ε∞ in a finite field, with that spectrum's dispersion.", "check_against_measurements": {"summary": "Against measurements on dense films and bulk glasses of oxides and oxynitrides, this method's mean error, and its root-mean-square error in a change, were: density 1% low and 5% (45 cases); Young's modulus 18% low and 21% (29 cases); index 1% high and 3% (34 cases); dielectric constant κ 3% low and 37% (76 cases); Tauc gap 13% low and 23% (31 cases, and 1 with no value). Over amorphous materials of all sorts, they were 1% high and 2% for 50 bond lengths, and 1% high and 13% for 53 coordination numbers. No formation energy or thermal conductivity was compared.", "properties": {"density": {"bar": "met", "least_change_taken_as_resolved": "12%"}, "Young's modulus": {"bar": "missed, with an error in a change of 21% (23% among films), against a bar of 11% and 64% for predicting no change", "least_change_taken_as_resolved": "26%"}, "refractive index": {"bar": "missed, with an error in a change of 4.1% among films, against a bar of 3.5% and 19% for predicting no change", "least_change_taken_as_resolved": "7%"}, "dielectric constant κ": {"bar": "missed, with an error in a change of 37% (45% among films), against a bar of 15% and 90% for predicting no change", "least_change_taken_as_resolved": "57%"}, "Tauc gap": {"bar": "missed, with an error in a change of 23%, against a bar of 9% and 39% for predicting no change", "least_change_taken_as_resolved": "26%"}, "mean bond length": {"bar": "missed, with an error in a change of 2.7% among films, against a bar of 2% and 22% for predicting no change", "least_change_taken_as_resolved": "4%"}, "mean coordination number": {"bar": "missed, with an error in a change of 13% (15% among films), against a bar of 10% and 69% for predicting no change", "least_change_taken_as_resolved": "17%"}}}, "atoms_in_the_cell": {"Al": 6, "Hf": 21, "O": 67, "Y": 4, "Zr": 5}, "density_g_per_cm3": 7.609, "youngs_modulus_gpa": 153.939, "mean_coordination": 6.167, "mean_bond_length_angstrom": 2.103, "formation_energy_ev_per_atom": -3.655, "bulk_modulus_gpa": 126.556, "shear_modulus_gpa": 59.332, "failures": [], "structure_from_the_learned_potential": {"cubic_cell_side_angstrom": 10.824, "positions_angstrom": {"Al": [[6.948, 6.725, 8.504], [1.231, 2.486, 0.883], [7.44, 4.511, 10.681], [3.195, 0.234, 0.544], [2.402, 9.23, 3.034], [3.852, 2.079, 2.608]], "Hf": [[4.627, 2.656, 10.255], [0.547, 0.774, 3.744], [3.914, 5.865, 3.364], [5.384, 8.533, 5.86], [8.576, 4.237, 7.311], [1.569, 8.058, 10.045], [3.431, 3.62, 7.406], [0.154, 1.847, 6.479], [4.157, 5.958, 10.578], [8.553, 7.863, 5.752], [9.414, 7.178, 10.638], [7.197, 5.972, 2.771], [6.82, 0.604, 0.851], [0.773, 9.28, 6.387], [9.052, 2.661, 2.699], [3.362, 0.776, 5.518], [5.026, 9.141, 9.329], [6.4, 0.026, 4.125], [1.078, 4.683, 9.096], [9.278, 2.109, 9.718], [1.094, 5.206, 2.011]], "O": [[4.445, 2.123, 8.353], [3.492, 10.069, 1.941], [1.535, 8.937, 8.318], [4.081, 7.074, 5.287], [5.0, 10.599, 6.146], [4.22, 2.603, 5.879], [1.519, 2.644, 7.997], [5.494, 6.714, 1.784], [8.137, 5.867, 0.821], [10.275, 0.593, 8.271], [1.967, 0.18, 6.904], [6.435, 1.751, 9.999], [9.958, 2.149, 4.368], [1.585, 10.078, 0.126], [3.767, 10.617, 9.698], [0.06, 6.444, 9.47], [4.579, 1.055, 3.824], [6.773, 10.109, 8.392], [2.569, 6.449, 9.25], [2.051, 5.189, 3.838], [1.485, 7.411, 6.066], [10.436, 5.869, 3.288], [2.175, 10.145, 4.515], [2.652, 1.859, 10.677], [9.645, 8.923, 7.151], [9.178, 6.034, 6.393], [7.013, 1.473, 5.321], [3.077, 5.529, 1.408], [5.1, 9.123, 3.94], [7.869, 4.174, 3.265], [10.609, 0.043, 5.471], [5.885, 9.69, 0.218], [0.109, 3.36, 2.111], [4.714, 1.402, 1.137], [1.245, 4.155, 0.176], [4.319, 3.698, 3.019], [3.641, 8.078, 10.78], [8.612, 0.186, 10.582], [2.112, 1.598, 2.289], [8.327, 2.219, 7.973], [8.212, 7.355, 3.714], [3.153, 7.702, 2.838], [10.05, 3.845, 9.039], [0.462, 7.034, 1.121], [10.281, 3.699, 6.34], [7.276, 9.394, 5.331], [3.436, 4.214, 9.517], [5.817, 5.567, 4.108], [4.238, 8.455, 7.556], [8.396, 3.108, 0.45], [5.674, 4.392, 0.025], [1.634, 1.98, 5.062], [4.439, 5.258, 7.223], [10.315, 8.98, 9.981], [6.815, 7.337, 6.858], [8.116, 7.861, 9.269], [6.782, 9.948, 2.349], [5.558, 7.049, 9.488], [7.672, 5.173, 9.005], [6.884, 3.841, 6.51], [9.914, 0.76, 2.255], [0.133, 1.448, 10.731], [10.363, 8.296, 4.826], [7.225, 1.58, 2.611], [0.653, 9.527, 2.586], [1.826, 5.02, 7.133], [9.163, 8.6, 1.345]], "Y": [[6.036, 3.346, 4.564], [0.394, 5.531, 5.413], [6.341, 1.429, 7.399], [1.693, 0.565, 9.002]], "Zr": [[10.158, 7.811, 2.915], [8.769, 9.81, 8.716], [10.444, 10.295, 0.806], [3.138, 6.765, 7.085], [5.064, 8.735, 1.922]]}}, "structure_relaxed_by_dft": {"cubic_cell_side_angstrom": 10.813, "positions_angstrom": {"Al": [[6.936, 6.712, 8.49], [1.224, 2.487, 0.878], [7.434, 4.508, 10.68], [3.178, 0.239, 0.556], [2.397, 9.224, 3.032], [3.851, 2.081, 2.599]], "Hf": [[4.629, 2.644, 10.235], [0.547, 0.777, 3.74], [3.905, 5.864, 3.371], [5.377, 8.517, 5.846], [8.582, 4.236, 7.312], [1.558, 8.046, 10.061], [3.427, 3.62, 7.405], [0.133, 1.839, 6.479], [4.158, 5.944, 10.567], [8.548, 7.859, 5.743], [9.397, 7.164, 10.618], [7.185, 5.964, 2.772], [6.803, 0.592, 0.847], [0.764, 9.267, 6.39], [9.04, 2.658, 2.697], [3.357, 0.782, 5.518], [5.013, 9.127, 9.322], [6.386, 0.024, 4.12], [1.082, 4.679, 9.084], [9.265, 2.103, 9.702], [1.103, 5.202, 2.007]], "O": [[4.436, 2.105, 8.34], [3.493, 10.057, 1.942], [1.533, 8.921, 8.32], [4.058, 7.057, 5.294], [5.006, 10.59, 6.116], [4.224, 2.607, 5.874], [1.517, 2.645, 7.982], [5.479, 6.696, 1.782], [8.122, 5.869, 0.83], [10.272, 0.592, 8.273], [1.964, 0.176, 6.895], [6.462, 1.778, 9.988], [9.944, 2.143, 4.375], [1.584, 10.066, 0.135], [3.777, 10.616, 9.713], [0.051, 6.43, 9.451], [4.563, 1.051, 3.814], [6.757, 10.094, 8.374], [2.556, 6.435, 9.259], [2.051, 5.178, 3.842], [1.475, 7.404, 6.062], [10.435, 5.867, 3.274], [2.178, 10.151, 4.503], [2.653, 1.869, 10.673], [9.639, 8.912, 7.148], [9.162, 6.032, 6.397], [7.014, 1.479, 5.302], [3.072, 5.528, 1.404], [5.088, 9.099, 3.928], [7.858, 4.171, 3.27], [10.598, 0.039, 5.465], [5.904, 9.661, 0.211], [0.12, 3.349, 2.118], [4.723, 1.39, 1.134], [1.241, 4.153, 0.176], [4.317, 3.701, 3.013], [3.644, 8.074, 10.766], [8.598, 0.186, 10.569], [2.115, 1.585, 2.273], [8.348, 2.2, 7.936], [8.215, 7.336, 3.716], [3.123, 7.688, 2.834], [10.036, 3.84, 9.025], [0.469, 7.036, 1.097], [10.275, 3.706, 6.326], [7.266, 9.376, 5.312], [3.427, 4.2, 9.507], [5.81, 5.578, 4.12], [4.235, 8.464, 7.544], [8.412, 3.122, 0.461], [5.668, 4.387, 0.022], [1.63, 1.977, 5.061], [4.435, 5.268, 7.244], [10.305, 8.96, 9.969], [6.807, 7.327, 6.848], [8.097, 7.852, 9.258], [6.773, 9.932, 2.346], [5.549, 7.036, 9.476], [7.678, 5.174, 9.01], [6.867, 3.836, 6.532], [9.909, 0.775, 2.243], [0.133, 1.448, 10.714], [10.356, 8.298, 4.819], [7.231, 1.57, 2.593], [0.651, 9.533, 2.587], [1.829, 5.025, 7.127], [9.154, 8.594, 1.336]], "Y": [[6.036, 3.358, 4.576], [0.389, 5.521, 5.402], [6.341, 1.437, 7.377], [1.703, 0.569, 8.992]], "Zr": [[10.148, 7.809, 2.909], [8.751, 9.794, 8.708], [10.429, 10.289, 0.803], [3.121, 6.771, 7.096], [5.054, 8.719, 1.908]]}}, "run_times": ["melt and quench on the learned potential PET-MAD-S 1.6 (with VASP's single points, to correct its pressure), 6 runs (98 to 103 atoms): 4,875 to 6,745 s each on 4 vCPUs (AMD EPYC).", "r²SCAN+rVV10 relaxation in VASP, 6 runs (98 to 103 atoms): 291 to 931 s each on 16 vCPUs (AMD EPYC).", "r²SCAN response to a field in VASP, 4 runs (98 to 103 atoms): 769 to 2,167 s each on 16 vCPUs (AMD EPYC, Intel Xeon).", "r²SCAN+rVV10 force constants in VASP, 4 runs (98 to 103 atoms): 452 to 632 s each on 16 vCPUs (AMD EPYC).", "r²SCAN+rVV10 elastic constants in VASP, 6 runs (98 to 103 atoms): 741 to 1,212 s each on 16 vCPUs (AMD EPYC, Intel Xeon).", "HSE06 levels in VASP, 4 runs (98 to 103 atoms): 154 to 320 s each on 16 vCPUs (AMD EPYC, Intel Xeon).", "r²SCAN optical spectrum in VASP, 4 runs (98 to 103 atoms): 518 to 823 s each on 16 vCPUs (AMD EPYC, Intel Xeon)."]}